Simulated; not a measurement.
{"formula": "C11H11BrO2", "space_group": "P-1", "property": "electric field gradients and quadrupole couplings", "method": {"name": "r²SCAN+rVV10", "program": "dft", "known_error": "In our tests on 74 crystals, 83 quadrupole couplings of various elements lay typically 10% from the measured ones, and within 25% four times in five, though small ones can be far off."}, "notes": ["The gradients are for atoms at rest. Vzz is the tensor's principal value of largest size. A coupling is the size of eQVzz/h, for the isotope's tabulated quadrupole moment Q (Stone, IAEA, INDC(NDS)-0833, 2021). A site's number counts its element's sites in the structure's order.", "Our tests had no ²H. Where water or a CH₃, NH₃ or NH₄ group turns, a measured coupling is an average, and can be far smaller.", "The remaining notes are on the crystal's structure and ground state.", "In a crystal of molecules, the gap in r²SCAN+rVV10 was typically 35 to 45% narrower than by G₀W₀ in our tests."], "caution": "Some of these results are doubtful; see the notes after them.", "structure": {"cell": {"a": 6.031, "b": 7.484, "c": 11.771, "alpha": 80.08, "beta": 89.45, "gamma": 70.8}, "sites": [["C", "2i", 0.0146, 0.075, 0.162], ["C", "2i", 0.1688, 0.8677, 0.3382], ["C", "2i", 0.1871, 0.8521, 0.9211], ["C", "2i", 0.1968, 0.7119, 0.0109], ["C", "2i", 0.2625, 0.3901, 0.7978], ["C", "2i", 0.2774, 0.545, 0.7173], ["C", "2i", 0.3683, 0.4714, 0.183], ["C", "2i", 0.3808, 0.6271, 0.1017], ["C", "2i", 0.4296, 0.3057, 0.8883], ["C", "2i", 0.4613, 0.6164, 0.7272], ["C", "2i", 0.4736, 0.7869, 0.6459], ["H", "2i", 0.0512, 0.6557, 0.0171], ["H", "2i", 0.1311, 0.7497, 0.3932], ["H", "2i", 0.1689, 0.9789, 0.3876], ["H", "2i", 0.1209, 0.3337, 0.7889], ["H", "2i", 0.1444, 0.6114, 0.6473], ["H", "2i", 0.2277, 0.4136, 0.1742], ["H", "2i", 0.326, 0.9142, 0.9049], ["H", "2i", 0.3385, 0.8161, 0.3006], ["H", "2i", 0.3081, 0.8715, 0.5988], ["H", "2i", 0.4139, 0.187, 0.9514], ["H", "2i", 0.4534, 0.1232, 0.3138], ["O", "2i", 0.0171, 0.0551, 0.7504], ["O", "2i", 0.1906, 0.1214, 0.1561], ["Br", "2i", 0.3063, 0.2924, 0.4789]], "relaxed_in": "r²SCAN+rVV10", "starting_structure": "a measured one from the Crystallography Open Database"}, "values": {"sites": {"C1": {"Vzz_1e21_V_per_m2": -3.51, "asymmetry": 0.83}, "C2": {"Vzz_1e21_V_per_m2": 4.85, "asymmetry": 0.11}, "C3": {"Vzz_1e21_V_per_m2": 1.91, "asymmetry": 0.93}, "C4": {"Vzz_1e21_V_per_m2": 3.76, "asymmetry": 0.32}, "C5": {"Vzz_1e21_V_per_m2": 3.13, "asymmetry": 0.02}, "C6": {"Vzz_1e21_V_per_m2": 3.13, "asymmetry": 0.12}, "C7": {"Vzz_1e21_V_per_m2": 3.2, "asymmetry": 0.03}, "C8": {"Vzz_1e21_V_per_m2": 2.66, "asymmetry": 0.33}, "C9": {"Vzz_1e21_V_per_m2": 3.13, "asymmetry": 0.12}, "C10": {"Vzz_1e21_V_per_m2": 2.54, "asymmetry": 0.54}, "C11": {"Vzz_1e21_V_per_m2": 5.02, "asymmetry": 0.21}, "H1": {"Vzz_1e21_V_per_m2": 2.77, "asymmetry": 0.04, "isotope": "2H", "quadrupole_coupling_size_MHz": 0.192, "highest_NQR_line_MHz": 0.146}, "H2": {"Vzz_1e21_V_per_m2": 2.78, "asymmetry": 0.09, "isotope": "2H", "quadrupole_coupling_size_MHz": 0.192, "highest_NQR_line_MHz": 0.148}, "H3": {"Vzz_1e21_V_per_m2": 2.7, "asymmetry": 0.09, "isotope": "2H", "quadrupole_coupling_size_MHz": 0.186, "highest_NQR_line_MHz": 0.144}, "H4": {"Vzz_1e21_V_per_m2": 2.84, "asymmetry": 0.06, "isotope": "2H", "quadrupole_coupling_size_MHz": 0.197, "highest_NQR_line_MHz": 0.15}, "H5": {"Vzz_1e21_V_per_m2": 2.81, "asymmetry": 0.07, "isotope": "2H", "quadrupole_coupling_size_MHz": 0.194, "highest_NQR_line_MHz": 0.149}, "H6": {"Vzz_1e21_V_per_m2": 2.77, "asymmetry": 0.08, "isotope": "2H", "quadrupole_coupling_size_MHz": 0.191, "highest_NQR_line_MHz": 0.147}, "H7": {"Vzz_1e21_V_per_m2": 2.85, "asymmetry": 0.08, "isotope": "2H", "quadrupole_coupling_size_MHz": 0.197, "highest_NQR_line_MHz": 0.152}, "H8": {"Vzz_1e21_V_per_m2": 2.74, "asymmetry": 0.08, "isotope": "2H", "quadrupole_coupling_size_MHz": 0.189, "highest_NQR_line_MHz": 0.146}, "H9": {"Vzz_1e21_V_per_m2": 2.83, "asymmetry": 0.04, "isotope": "2H", "quadrupole_coupling_size_MHz": 0.196, "highest_NQR_line_MHz": 0.149}, "H10": {"Vzz_1e21_V_per_m2": 2.86, "asymmetry": 0.07, "isotope": "2H", "quadrupole_coupling_size_MHz": 0.198, "highest_NQR_line_MHz": 0.152}, "H11": {"Vzz_1e21_V_per_m2": 2.7, "asymmetry": 0.04, "isotope": "2H", "quadrupole_coupling_size_MHz": 0.187, "highest_NQR_line_MHz": 0.142}, "O1": {"Vzz_1e21_V_per_m2": 15.4, "asymmetry": 0.38, "isotope": "17O", "quadrupole_coupling_size_MHz": 9.52, "highest_NQR_line_MHz": 2.78}, "O2": {"Vzz_1e21_V_per_m2": -14.1, "asymmetry": 0.12, "isotope": "17O", "quadrupole_coupling_size_MHz": 8.7, "highest_NQR_line_MHz": 2.6}, "Br": {"Vzz_1e21_V_per_m2": 69.6, "asymmetry": 0.0, "Vzz_axis": "towards a neighbouring C", "isotope": "79Br", "quadrupole_coupling_size_MHz": 519, "highest_NQR_line_MHz": 260}}}, "ground_state": {"method": "r²SCAN+rVV10", "program": "dft", "energy_above_hull_meV_per_atom": 194, "magnetic_order": "none"}, "notes_on_the_results": {"notes": ["By Löwdin's projections, Br's p orbital along the axis of Vzz holds 1.26 electrons, and the two across it 1.96 each on average. These counts move charge from anions to cations, so they compare only between sites with like neighbours, and to about 0.03 electron. In our tests such counts followed large changes of a gradient, but not always those of about 10%.", "Where the asymmetry is near 1, Vzz's sign and axis say little.", "The remaining notes are on the crystal's structure and ground state.", "Its volume ends 8% smaller than in the measured structure from which it began. The calculation leaves out thermal and zero-point expansion."]}, "run_times": {"this_property": ["r²SCAN+rVV10 single point with electric field gradients (50 atoms, 90 k-points): 26 s on 16 vCPUs (Intel Xeon).", "r²SCAN+rVV10 single point (50 atoms, 90 k-points): 37 s on 16 vCPUs (Intel Xeon).", "Together these used 17 vCPU-minutes."]}}